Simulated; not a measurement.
{"what": "the Ti 2p and N 1s XPS lines at a defect", "defect": "a vacancy of N", "place": "4.2 Å inside the electrode from interface 1", "stack": "amorphous HfO₂ between TiN(001) electrodes", "series": ["XPS lines: A vacancy of N, in a stack of amorphous HfO₂ between TiN(001) electrodes, by its depth"], "model": "The clean cell has 289 atoms and an area of 116 Å², with sides of 10.8 and 10.8 Å. It repeats the electrode and the oxide with no vacuum, so it's a shorted capacitor with two interfaces, whose outer planes of metal are 18.8 Å apart. The electrode is 5 atomic planes of rock-salt TiN(001). It has r²SCAN's lattice. The oxide has its exact formula, with no further oxygen for the electrode. So thin a glass lies partly in layers along the electrodes. The learned potential PET-MAD melted the oxide and cooled it over 19 ps to its bulk's density, with springs that kept the electrode whole and the layers from mixing. r²SCAN took the lowest of 3 such stacks, tried 14 local disturbances on it (none of the last round lowered it by over 0.06 eV), and relaxed its atoms and period. It is one model, and a real interface has many structures. A barrier comes from a straight line through the oxide's inner potentials, extended towards the metal, though in a glass they can bend. ", "method": "XPS binding energies by ΔSCF in VASP 6.6.1, with plane waves to 420 eV and PAW potentials, in the meta-GGA r²SCAN, the meta-GGA LAK and the GGA PBEsol, each self-consistent. A binding energy is the total energy with one core electron taken from one atom, less the ground state's, with the atoms held. The valence electrons relax about the hole. The hole is spherical and has no spin, and the other core electrons are frozen, so there are no multiplets, spin–orbit splittings, satellites or widths. The structures were relaxed beforehand in our DFT code's r²SCAN. The runs have the one k-point (¼, ¼, 0), 0.2 eV of Gaussian smearing and no spin. The electron goes to the Fermi level, so the cell stays neutral. The hole's periodic images are removed by this study's own model of a Gaussian charge between grounded plates, with the oxide's calculated optical permittivity. The metal's electrons screen the hole, partly on its own atom, whose gain is counted in the bands within about 1 eV of the Fermi level. Holes are made only in the metal and within about 5.5 Å of it, since in so small a cell a further one and its images can pull the oxide's conduction band down to the Fermi level. The defect has the lowest form that a search found near its site, from starts that were built by rule or proposed by learned potentials. It's named as it was built, and its bonds show what it became. Only a few of the added and near atoms have a hole. Most near ones were picked for a bond to an added atom or for the largest change of their potential in our DFT code, so they aren't typical. The Fermi level sets its charge. Its own images are removed by that model too, with the static permittivity and a charge that is fitted to the far atoms' levels. The PAW files are Hf_sv_GW, N, O and Ti_sv. Where mixing didn't settle, a run went on by direct minimisation, and any error from FEXCP is that first try's.", "known_errors": "Against measurements, this study's HSE06 values (r²SCAN's at metals) were off on average by 0.32 eV (28.4%) in 55 shifts of atoms at interfaces or defects (with the right sign in 50 of the 51 of 0.3 eV or more), 0.33 eV (12.1%) in 16 shifts between layers (with the right sign in 16 of the 16 of 0.3 eV or more) and 0.42 eV (42% of a typical shift of 1 eV) in 38 lines counted from another element's or from a metal's Fermi level. Our marks are 25% with nine right signs in ten for each of the first two groups, and 0.5 eV for the third. By those, the first misses. Without GeO₂'s values, whose miss led us to change Ge's PAW file, the first group was 0.29 eV (26.6%) off, and the first misses. 49 more measured values have no calculated one. A measured peak's assignment to a bonding is itself often inferred, and some were measured on another shell, as Ga's and Ge's 3d. As a test of the frozen core, HSE06's shifts between gas molecules were set against all-electron ΔSCF in PySCF: Ti 2p was, in one shift, 0.29 eV (7%) too large; N 1s was, on average over 5 shifts, 0.07 eV (2%) off. The oxide's binding energies include this model's interface dipole, and are probably too high: against 18 measurements, such stacks' barriers for electrons in our DFT code's HSE06 were 0.8 eV off on average (25%) with oxidised interfaces and 1.3 eV (42%) with stoichiometric ones, mostly too low. In r²SCAN, in two stacks on Ru, a 4 × 4 mesh of k-points lowered the metal's line by 0.12 to 0.13 eV, which can be most of a metal atom's shift, and six of the oxide's by up to 0.06 eV (6% of a shift of 1 eV). In four stacks, twice the area moved eight of the oxide's lines by −0.07 to +0.12 eV. It raised most those whose hole draws part of an electron into the oxide, as happens where the barrier is low. ", "conventions": "A shift is positive where the binding energy is higher, and counts from a layer's mean line in the clean stack: Ti 2p and N 1s from that of the electrode. A mean line is that of the layer's regular inner atoms, with their mean initial state and the mean screening of up to three of them. In the oxide they are those 3 to 5.5 Å from the metal, which screens them more than it would a thick film, and so unevenly that this zero is uncertain by a few tenths of an eV. A shift's initial-state part is that of the core's Kohn–Sham level in the ground state, and its final-state part is the rest, which comes from how the hole is screened. Each binding energy is calculated as a difference from the same line in a gas, and put on an absolute scale by the measured Ti 2p₃/₂ at 465.4 eV in TiCl₄ (as given in Kahk, Faraday Discuss., 236, 364, 2022) and N 1s at 405.56 eV in NH₃ (as given in Huang, J. Chem. Theory Comput., 20, 7990, 2024). A shift uses no measured value. Bader charges are our DFT code's, in r²SCAN, without the hole. Atoms keep their numbers in the clean stack. A depth counts from the plane that divides two layers, which an interface's own atoms can lie on either side of. Added atoms follow the last. A change is an atom's binding energy with the defect, less its own in the clean stack. Places in Å count from the defect's centre, with z across the layers.", "mean_lines_of_the_clean_stack": [{"line": "Ti 2p", "layer": "electrode", "inner_atoms": 13, "of_which_a_hole_counts_in_the_mean": 1, "shift_eV": "the zero", "Ti 2p₃/₂ binding energy from the Fermi level, eV": {"r²SCAN": 455.18, "LAK": 455.05, "PBEsol": 455.61}, "standard_deviation_of_their_initial_state_shifts_in_PBEsol_eV": 0.03}, {"line": "N 1s", "layer": "electrode", "inner_atoms": 13, "of_which_a_hole_counts_in_the_mean": 1, "shift_eV": "the zero", "N 1s binding energy from the Fermi level, eV": {"r²SCAN": 397.13, "LAK": 397.06, "PBEsol": 397.36}, "standard_deviation_of_their_initial_state_shifts_in_PBEsol_eV": 0.05}], "the_same_atoms_in_the_clean_stack": [{"atom": "Ti42", "place": "2.1 Å into the electrode from the electrode's outer plane at interface 2", "bonds_angstrom": {"N8": 2.085, "N60": 2.099, "N37": 2.112, "N31": 2.117, "N38": 2.119, "N30": 2.119}, "bader_charge": 1.83, "Ti 2p shift, eV": {"r²SCAN": -0.12, "LAK": -0.12, "PBEsol": -0.12}, "parts_of_PBEsol's_shift_eV": {"initial_state": -0.12, "final_state": 0.0}, "Ti 2p₃/₂ binding energy from the Fermi level, eV": {"r²SCAN": 455.06, "LAK": 454.94, "PBEsol": 455.49}}, {"atom": "N82", "place": "2.1 Å into the electrode from the electrode's outer plane at interface 1", "bonds_angstrom": {"Ti93": 2.102, "Ti102": 2.104, "Ti86": 2.11, "Ti94": 2.114, "Ti116": 2.148, "Ti64": 2.16}, "bader_charge": -1.83, "N 1s shift, eV": {"r²SCAN": 0.11, "LAK": 0.11, "PBEsol": 0.09}, "parts_of_PBEsol's_shift_eV": {"initial_state": 0.06, "final_state": 0.03}, "N 1s binding energy from the Fermi level, eV": {"r²SCAN": 397.23, "LAK": 397.17, "PBEsol": 397.46}}], "with_the_defect": [{"place": "4.2 Å into the electrode from the electrode's outer plane at interface 1", "atoms_with_a_hole": [{"atom": "Ti42", "which": "2.2 Å from the defect's centre", "place": "2.1 Å into the electrode from the electrode's outer plane at interface 2", "bonds_angstrom": {"N8": 2.033, "N37": 2.108, "N38": 2.109, "N31": 2.111, "N30": 2.115}, "bader_charge": 1.56, "Ti 2p shift, eV": {"r²SCAN": -0.38, "LAK": -0.37, "PBEsol": -0.39}, "parts_of_PBEsol's_shift_eV": {"initial_state": -0.43, "final_state": 0.04}, "Ti 2p₃/₂ binding energy from the Fermi level, eV": {"r²SCAN": 454.8, "LAK": 454.69, "PBEsol": 455.22}, "change_eV": {"r²SCAN": -0.26, "LAK": -0.25, "PBEsol": -0.27}, "parts_of_PBEsol's_change_eV": {"initial_state": -0.31, "final_state": 0.04}}, {"atom": "N82", "which": "3.0 Å from the defect's centre", "place": "2.1 Å into the electrode from the electrode's outer plane at interface 1", "bonds_angstrom": {"Ti102": 2.09, "Ti93": 2.091, "Ti86": 2.095, "Ti94": 2.106, "Ti116": 2.14, "Ti64": 2.154}, "bader_charge": -1.86, "N 1s shift, eV": {"r²SCAN": 0.17, "LAK": 0.17, "PBEsol": 0.15}, "parts_of_PBEsol's_shift_eV": {"initial_state": 0.09, "final_state": 0.06}, "N 1s binding energy from the Fermi level, eV": {"r²SCAN": 397.29, "LAK": 397.23, "PBEsol": 397.51}, "change_eV": {"r²SCAN": 0.06, "LAK": 0.06, "PBEsol": 0.05}, "parts_of_PBEsol's_change_eV": {"initial_state": 0.03, "final_state": 0.02}}], "near_atoms_angstrom": {"Ti42": [0.0, 0.01, -2.15], "Ti94": [0.0, 0.0, 2.17], "Ti71": [0.43, -2.15, 0.02], "Ti72": [-2.15, -0.44, 0.0], "Ti64": [2.15, 0.44, -0.03], "Ti65": [-0.43, 2.15, -0.03], "N83": [-0.41, 2.05, 2.07], "N37": [0.41, -2.06, -2.09], "N90": [-2.07, -0.42, 2.09], "N68": [-1.65, -2.48, -0.01], "N38": [-2.07, -0.4, -2.11], "N30": [2.07, 0.41, -2.11], "N59": [2.49, -1.65, 0.02], "N82": [2.06, 0.41, 2.13], "N54": [1.66, 2.49, -0.03], "N31": [-0.42, 2.08, -2.12], "N61": [-2.5, 1.66, -0.03]}, "PBEsol's initial-state changes of the near atoms' lines, with no hole, eV": {"Ti42 2p": -0.31, "Ti94 2p": -0.3, "Ti71 2p": -0.29, "Ti72 2p": -0.32, "Ti64 2p": -0.31, "Ti65 2p": -0.3, "N83 1s": 0.03, "N37 1s": 0.05, "N90 1s": 0.0, "N68 1s": 0.03, "N38 1s": 0.03, "N30 1s": 0.0, "N59 1s": 0.04, "N82 1s": 0.03, "N54 1s": 0.03, "N31 1s": 0.03, "N61 1s": 0.04}}], "agreement_of_the_functionals_on_the_changes": {"margin": 0.1, "all methods": {"on_each_atom's_sign": {"agree": 1, "disagree": 0, "too_close_to_tell": 1}, "on_each_pair's_order": {"agree": 1, "disagree": 0}}, "LAK against r²SCAN": {"on_each_atom's_sign": {"agree": 1, "disagree": 0, "too_close_to_tell": 1}, "on_each_pair's_order": {"agree": 1, "disagree": 0}, "mean_difference": 0.005, "mean_absolute_difference_as_percent_of_the_mean_size": 3.1, "mean_absolute_difference_in_changes_between_atoms_as_percent_of_their_mean_size": 3.1}, "PBEsol against r²SCAN": {"on_each_atom's_sign": {"agree": 1, "disagree": 0, "too_close_to_tell": 1}, "on_each_pair's_order": {"agree": 1, "disagree": 0}, "mean_difference": -0.01, "mean_absolute_difference_as_percent_of_the_mean_size": 6.3, "mean_absolute_difference_in_changes_between_atoms_as_percent_of_their_mean_size": 0.0}}, "median minutes for one hole on 32 CPUs, with each functional starting from the last one's orbitals": {"PBEsol": 17.4, "r²SCAN": 12.1, "LAK": 14.9}, "run_times": ["single points of the ground state in VASP, in PBEsol, then r²SCAN, then LAK, 2 runs (288 to 289 atoms): 1,468 to 1,957 s each on 32 vCPUs (AMD EPYC, Intel Xeon).", "single points with a core hole in VASP, in PBEsol, then r²SCAN, then LAK, 6 runs (288 to 289 atoms): 2,490 to 4,070 s each on 32 vCPUs (AMD EPYC, Intel Xeon)."]}